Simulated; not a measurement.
{"material": "La₃In on Cd₂SeTe(001)", "family": "metallic compounds on III–V and II–VI semiconductors", "design": {"semiconductor": "Cd2SeTe", "face": "(001)", "contact": "La3In"}, "name": "La₃In on Cd₂SeTe(001)", "semiconductor": "Cd2SeTe", "semiconductor_face": "(001)", "contact": "La3In", "contact_structure": "relaxed from COD 1538828", "contact_space_group": "Pm-3m", "spin": "none, so any magnetic order is left out", "terminating_element": null, "segregated_element": null, "method": "Periodic cells of alternating semiconductor and contact, each with two interfaces and its own orientation of the contact, which takes the strain. The learned potential PET-MAD chose each cell's endings and arrangement. Our DFT code then relaxed all but the semiconductor's middle in r²SCAN (PAW, 480 eV). A barrier joins r²SCAN's Fermi level to the bulk's HSE06 band edges through the electrostatic potential in that middle, with spin–orbit coupling in the valence edge. It and the interface energy are means of the cell's two interfaces. The interface energy is against the bulk semiconductor and the strained contact, whose strain energy is the learned potential's, at the chemical potentials given, which are in the middle of any range that is left free, and against the pure element for any added atoms. That with no reservoir has each cell at the potentials that favour it least, of those that the two crystals allow with the difference between the two mixed elements held as given. A relaxation has settled once its forces are under 0.12 eV/Å and the next step promises under 0.03 eV, or once they are under 0.35 eV/Å and two steps have gained under 0.03 eV.", "check_against_measurements": {"summary": "This method failed its comparison with measurements on such contacts. Against 47 published barriers of cleanly laid contacts on III–V crystals, nearly all pure metals and two on an antimony-covered face, it was 0.30 eV off (root mean square), and 0.19 eV too low on average. The difference between two contacts on one crystal was 0.22 eV off, which is worse than the 0.17 eV of predicting none, though the difference between two semiconductors under one metal did beat that. These compounds, the ordered alloys and interface energies are unchecked. So these values are this method's, and aren't known to be a real contact's.", "properties": {}}, "notes": ["every interface is clean and at 0 K; the search lets the outer 3 to 4 Å of each crystal mix, which for a reactive metal can take up most or all of the contact, as that may be only 11 Å thick", "the search is short and can miss the lowest arrangement, and the barriers have no image lowering or band bending", "the k-mesh is shifted to leave out the zone's centre, so states at a band's very edge aren't sampled; a negative barrier means that the Fermi level lies in the band, and its size is rough", "VASP supplied the band edges' small steps from the k-mesh to the true extrema, and the spin–orbit shift", "the two mixed elements' chemical potentials differ as the energies of formation of CdSe and CdTe do, or as nearly as the contact allows", "Cd₂SeTe is an ordered crystal, which stands for the alloy with equal parts", "a parent compound's calculated gap is 0.2 to 0.4 eV too narrow, so this crystal's is probably narrower than the real alloy's", "the comparison with measurements above has no II–VI crystal; in a separate one, electron barriers on ZnS, ZnTe and CdTe were nearly 0.4 eV too low"], "caution": "Some of these results are doubtful; see the notes after them.", "electron_barrier_eV": -0.15, "hole_barrier_eV": 1.25, "hse06_band_gap_eV": 1.1, "interface_energy_J_per_m2": -2.62, "interface_energy_with_no_reservoir_J_per_m2": -2.14, "values_are": "means over the cells", "cells_without_a_result": 0, "barrier_standard_error_eV": 0.29, "barrier_standard_error_is": "from the difference between a cell's two interfaces", "chemical_potentials_against_the_elements_eV": {"Cd": -0.55, "Se": -0.95, "Te": -0.55, "La": -0.26, "In": -0.79}, "cells": [{"contact_face": "(100)", "contact_strains_percent": [-0.8, -0.9], "area_angstrom2": 101.3, "formula": "Cd44In12La40Se27Te26", "electron_barrier_eV": -0.15, "hole_barrier_eV": 1.25, "interface_energy_J_per_m2": -2.62, "rough_electron_barriers_at_the_semiconductors_upper_and_lower_faces_from_the_field_in_its_middle_eV": [-0.44, 0.13], "depth_of_the_deepest_atom_whose_bonding_differs_from_the_bulks_angstrom": 4.8, "k_mesh": [4, 4, 1], "largest_force_eV_per_angstrom": 0.082, "relaxation_settled": true, "thickest_mixed_layer_angstrom": 6.3, "contact_atoms": 52, "contact_atoms_over_3.6_angstrom_from_the_semiconductors": 22, "structure_from_the_learned_potential": {"lattice_angstrom": [[-9.0, 4.501, 0.0], [-4.5, -9.002, 0.0], [3.886, 2.334, 47.52]], "species": ["In", "In", "In", "In", "La", "La", "La", "La", "Cd", "La", "La", "Se", "La", "La", "Se", "Se", "Te", "Se", "La", "Se", "Te", "La", "Te", "La", "Te", "La", "Te", "Cd", "Te", "Cd", "Cd", "Cd", "Cd", "Cd", "Cd", "Cd", "Se", "Se", "Se", "Se", "Se", "Cd", "Cd", "Cd", "Cd", "Cd", "Te", "Te", "Te", "Te", "Te", "Cd", "Cd", "Cd", "Cd", "Cd", "Se", "Se", "Se", "Se", "Se", "Cd", "Cd", "Cd", "Cd", "Cd", "Te", "Te", "Te", "Te", "Te", "Cd", "Cd", "Cd", "Cd", "Cd", "Se", "Se", "Se", "Se", "Se", "Cd", "Cd", "Cd", "Cd", "Cd", "Te", "Te", "Te", "Te", "Te", "Cd", "Cd", "Cd", "Cd", "Cd", "Cd", "Cd", "Se", "Cd", "Se", "Cd", "Se", "La", "La", "Se", "La", "Se", "La", "Cd", "Se", "Se", "Te", "Te", "Te", "La", "La", "Te", "La", "La", "In", "In", "In", "In", "Te", "La", "La", "La", "La", "La", "La", "La", "La", "La", "In", "La", "In", "La", "In", "La", "In", "La", "La", "La", "La", "La", "La", "La", "La"], "cartesian_positions_angstrom": [[-5.939, -6.431, -19.493], [-3.751, -2.08, -19.425], [-10.64, -4.356, -19.34], [-8.239, 0.433, -19.065], [-0.735, -0.73, -19.169], [-4.49, 1.191, -18.666], [-11.473, -0.758, -18.704], [-7.12, -3.396, -18.75], [-9.863, -3.242, -16.808], [-7.181, 2.95, -16.524], [-5.466, -6.299, -16.183], [-0.927, -0.242, -16.224], [-3.496, -2.031, -16.046], [-7.949, -0.778, -15.919], [-6.21, -3.384, -15.905], [-5.246, 0.599, -15.863], [-11.521, -0.728, -15.486], [-8.669, 1.552, -14.344], [-8.122, -4.082, -13.653], [-10.872, -4.835, -13.867], [-6.951, -6.856, -13.343], [-0.299, -0.269, -13.081], [-3.185, -1.751, -12.911], [-5.773, 1.304, -12.88], [-7.522, -1.279, -12.654], [-10.45, 0.094, -12.305], [-3.671, -6.761, -11.066], [-5.196, -2.137, -10.814], [-8.47, 2.178, -10.708], [-7.342, -4.119, -10.396], [-9.972, -2.819, -10.082], [-9.665, -5.855, -10.074], [-4.625, 0.353, -9.574], [-4.481, -4.467, -9.3], [-8.888, -0.444, -9.158], [-4.479, -8.96, -9.057], [-11.124, -4.494, -7.868], [-11.279, 0.044, -7.811], [-6.706, -4.543, -7.764], [-6.708, -0.011, -7.74], [-2.335, 0.039, -7.925], [-6.75, 2.25, -6.324], [-11.251, -2.25, -6.324], [-6.75, -6.751, -6.324], [-6.75, -2.25, -6.324], [-2.25, -2.25, -6.324], [-4.5, 2.25, -4.631], [-9.0, -2.25, -4.631], [-4.5, -6.751, -4.631], [-4.5, -2.25, -4.631], [-9.0, 2.25, -4.631], [-9.0, -4.501, -2.94], [-9.0, 0.0, -2.94], [-4.5, -4.501, -2.94], [-4.5, 0.0, -2.94], [0.0, 0.0, -2.94], [-11.251, -4.501, -1.47], [-11.251, 0.0, -1.47], [-6.75, -4.501, -1.47], [-6.75, 0.0, -1.47], [-2.25, 0.0, -1.47], [-6.75, 2.25, 0.0], [-11.251, -2.25, 0.0], [-6.75, -6.751, 0.0], [-6.75, -2.25, 0.0], [-2.25, -2.25, 0.0], [-4.5, 2.25, 1.693], [-9.0, -2.25, 1.693], [-4.5, -6.751, 1.693], [-4.5, -2.25, 1.693], [-9.0, 2.25, 1.693], [-9.0, -4.501, 3.384], [-9.0, 0.0, 3.384], [-4.5, -4.501, 3.384], [-4.5, 0.0, 3.384], [0.0, 0.0, 3.384], [-11.251, -4.501, 4.854], [-11.251, 0.0, 4.854], [-6.75, -4.501, 4.854], [-6.75, 0.0, 4.854], [-2.25, 0.0, 4.854], [-6.75, 2.25, 6.324], [-11.251, -2.25, 6.324], [-6.75, -6.751, 6.324], [-6.75, -2.25, 6.324], [-2.25, -2.25, 6.324], [-4.481, 2.299, 8.02], [-8.981, -2.256, 8.137], [-4.52, -6.733, 8.069], [-4.52, -2.312, 8.014], [-8.986, 2.123, 8.061], [-7.965, -0.059, 9.655], [-0.818, -0.148, 9.533], [-3.674, -0.051, 9.387], [-8.992, -4.513, 9.819], [-4.755, -4.46, 9.844], [-5.732, 0.721, 11.108], [-4.03, -7.15, 11.285], [-6.921, -4.559, 11.535], [-2.847, -4.218, 11.747], [-10.793, -5.212, 11.894], [-2.555, 0.296, 11.882], [-9.347, -0.634, 12.009], [-8.501, 1.942, 13.124], [-8.542, -6.208, 13.6], [-2.498, -2.026, 13.474], [-5.507, -2.756, 13.542], [-6.035, 0.394, 13.891], [-10.714, -2.592, 13.654], [-5.446, -7.672, 13.874], [-4.138, -5.405, 14.591], [-8.094, -3.668, 15.066], [-12.212, -5.012, 15.643], [-9.467, 0.006, 15.91], [-3.052, 1.429, 16.427], [-6.394, 0.845, 16.844], [-1.822, -1.581, 16.529], [-4.939, -2.049, 16.71], [-5.648, -5.107, 17.139], [-10.046, -2.949, 17.36], [-11.065, 0.073, 18.475], [-13.117, -3.944, 18.43], [-9.041, -5.848, 18.484], [-7.166, -2.107, 18.662], [-7.939, 1.518, 19.559], [-12.519, -1.769, 20.693], [-4.26, -2.646, 20.04], [-10.443, 2.877, 20.817], [-6.895, -7.776, 19.93], [-7.351, -4.405, 20.929], [-9.07, -1.137, 21.03], [-5.328, 0.272, 20.958], [-10.915, -4.97, 20.903], [-5.411, -5.373, 23.034], [-11.183, 0.396, 23.189], [-3.067, -0.802, 23.358], [-13.329, -4.145, 23.169], [-9.971, -2.877, 23.572], [-6.52, -1.957, 23.266], [-7.82, 1.434, 22.853], [-8.77, -6.429, 23.243], [-12.235, -1.951, 25.621], [-4.556, -3.199, 25.829], [-9.998, 2.674, 25.712], [-6.645, -7.269, 26.024], [-7.675, -4.313, 25.914], [-8.605, -0.526, 25.766], [-5.408, 0.46, 25.843], [-11.115, -5.679, 25.701]]}, "structure_relaxed_in_r2scan": {"lattice_angstrom": [[-9.0, 4.501, 0.0], [-4.5, -9.002, 0.0], [3.614, 2.454, 47.615]], "species": ["In", "In", "In", "In", "La", "La", "La", "La", "Cd", "La", "La", "Se", "La", "La", "Se", "Se", "Te", "Se", "La", "Se", "Te", "La", "Te", "La", "Te", "La", "Te", "Cd", "Te", "Cd", "Cd", "Cd", "Cd", "Cd", "Cd", "Cd", "Se", "Se", "Se", "Se", "Se", "Cd", "Cd", "Cd", "Cd", "Cd", "Te", "Te", "Te", "Te", "Te", "Cd", "Cd", "Cd", "Cd", "Cd", "Se", "Se", "Se", "Se", "Se", "Cd", "Cd", "Cd", "Cd", "Cd", "Te", "Te", "Te", "Te", "Te", "Cd", "Cd", "Cd", "Cd", "Cd", "Se", "Se", "Se", "Se", "Se", "Cd", "Cd", "Cd", "Cd", "Cd", "Te", "Te", "Te", "Te", "Te", "Cd", "Cd", "Cd", "Cd", "Cd", "Cd", "Cd", "Se", "Cd", "Se", "Cd", "Se", "La", "La", "Se", "La", "Se", "La", "Cd", "Se", "Se", "Te", "Te", "Te", "La", "La", "Te", "La", "La", "In", "In", "In", "In", "Te", "La", "La", "La", "La", "La", "La", "La", "La", "La", "In", "La", "In", "La", "In", "La", "In", "La", "La", "La", "La", "La", "La", "La", "La"], "cartesian_positions_angstrom": [[-5.852, -6.534, -19.464], [-3.62, -2.127, -19.432], [-10.522, -4.459, -19.393], [-8.072, 0.314, -19.173], [-0.435, -0.896, -19.146], [-4.524, 1.171, -18.636], [-11.41, -0.938, -18.765], [-6.941, -3.389, -18.823], [-9.645, -3.327, -16.958], [-7.025, 2.983, -16.332], [-5.319, -6.364, -16.174], [-0.834, -0.314, -16.178], [-3.383, -2.125, -16.08], [-7.862, -0.789, -15.972], [-6.059, -3.426, -15.945], [-5.144, 0.565, -15.778], [-11.323, -0.827, -15.488], [-8.559, 1.494, -14.278], [-8.111, -4.132, -13.87], [-10.855, -4.878, -13.658], [-6.93, -6.887, -13.381], [-0.304, -0.347, -13.014], [-3.118, -1.919, -12.955], [-5.757, 1.26, -12.701], [-7.456, -1.385, -12.683], [-10.391, -0.001, -12.278], [-3.654, -6.838, -11.064], [-5.07, -1.967, -10.765], [-8.456, 2.123, -10.646], [-7.268, -3.917, -10.488], [-9.928, -2.829, -10.069], [-9.361, -5.795, -9.892], [-4.6, 0.441, -9.501], [-4.544, -4.397, -9.334], [-8.892, -0.434, -9.109], [-4.418, -8.967, -9.023], [-11.076, -4.484, -7.815], [-11.329, 0.045, -7.81], [-6.778, -4.55, -7.761], [-6.703, -0.006, -7.69], [-2.281, 0.031, -7.882], [-6.75, 2.25, -6.324], [-11.251, -2.25, -6.324], [-6.75, -6.751, -6.324], [-6.75, -2.25, -6.324], [-2.25, -2.25, -6.324], [-4.5, 2.25, -4.631], [-9.0, -2.25, -4.631], [-4.5, -6.751, -4.631], [-4.5, -2.25, -4.631], [-9.0, 2.25, -4.631], [-9.0, -4.501, -2.94], [-9.0, 0.0, -2.94], [-4.5, -4.501, -2.94], [-4.5, 0.0, -2.94], [0.0, 0.0, -2.94], [-11.251, -4.501, -1.47], [-11.251, 0.0, -1.47], [-6.75, -4.501, -1.47], [-6.75, 0.0, -1.47], [-2.25, 0.0, -1.47], [-6.75, 2.25, 0.0], [-11.251, -2.25, 0.0], [-6.75, -6.751, 0.0], [-6.75, -2.25, 0.0], [-2.25, -2.25, 0.0], [-4.5, 2.25, 1.693], [-9.0, -2.25, 1.693], [-4.5, -6.751, 1.693], [-4.5, -2.25, 1.693], [-9.0, 2.25, 1.693], [-9.0, -4.501, 3.384], [-9.0, 0.0, 3.384], [-4.5, -4.501, 3.384], [-4.5, 0.0, 3.384], [0.0, 0.0, 3.384], [-11.251, -4.501, 4.854], [-11.251, 0.0, 4.854], [-6.75, -4.501, 4.854], [-6.75, 0.0, 4.854], [-2.25, 0.0, 4.854], [-6.75, 2.25, 6.324], [-11.251, -2.25, 6.324], [-6.75, -6.751, 6.324], [-6.75, -2.25, 6.324], [-2.25, -2.25, 6.324], [-4.483, 2.322, 7.98], [-8.987, -2.223, 8.111], [-4.511, -6.778, 8.139], [-4.521, -2.369, 7.988], [-8.986, 2.127, 8.025], [-7.906, -0.039, 9.657], [-0.871, -0.252, 9.654], [-3.845, -0.065, 9.37], [-9.037, -4.484, 9.789], [-4.801, -4.462, 9.923], [-5.751, 0.805, 11.156], [-3.793, -7.177, 11.185], [-7.024, -4.469, 11.526], [-2.942, -4.085, 11.84], [-10.861, -5.276, 11.778], [-2.664, 0.293, 11.837], [-9.504, -0.624, 11.91], [-8.624, 1.936, 13.036], [-8.614, -6.162, 13.556], [-2.576, -1.918, 13.559], [-5.589, -2.722, 13.559], [-6.156, 0.433, 13.872], [-10.729, -2.479, 13.753], [-5.452, -7.519, 13.628], [-4.232, -5.327, 14.58], [-8.177, -3.664, 15.08], [-12.422, -4.848, 15.505], [-9.622, -0.0, 15.86], [-3.187, 1.43, 16.377], [-6.517, 0.771, 16.817], [-1.876, -1.557, 16.633], [-5.002, -2.063, 16.717], [-5.789, -5.111, 17.187], [-10.055, -2.995, 17.481], [-11.25, 0.034, 18.411], [-13.247, -3.876, 18.333], [-9.142, -5.991, 18.472], [-7.164, -2.047, 18.661], [-8.184, 1.605, 19.372], [-12.571, -1.811, 20.684], [-4.404, -2.784, 20.107], [-10.506, 2.849, 20.924], [-6.918, -7.695, 19.957], [-7.623, -4.338, 20.897], [-9.151, -1.018, 20.942], [-5.541, 0.38, 20.918], [-11.091, -5.005, 20.782], [-5.629, -5.362, 23.05], [-11.331, 0.403, 23.208], [-3.385, -0.755, 23.319], [-13.496, -4.117, 23.213], [-10.192, -2.899, 23.634], [-6.741, -1.913, 23.318], [-7.877, 1.474, 23.068], [-8.998, -6.374, 23.351], [-12.576, -1.775, 25.798], [-4.617, -3.125, 25.856], [-10.071, 2.648, 25.709], [-6.751, -7.391, 25.996], [-7.674, -4.264, 25.922], [-8.898, -0.549, 25.803], [-5.643, 0.441, 25.99], [-11.294, -5.544, 25.919]]}}], "notes_on_the_results": {"notes": ["in cell 1 the two interfaces together are rich in the semiconductor's anions, as the search could choose among a face's endings and add atoms; a real contact with fewer to draw on could have another barrier", "at electron barriers under 0.14 eV the Fermi level is inside r²SCAN's own conduction band, whose electrons may hold the barrier up", "in its cell the two crystals have mixed, so the interface isn't abrupt: the barrier there is that of the mixed layer found, and not of the contact's own crystal and face, and the interface energy includes the heat of that reaction, as far as this thin cell and short search let it go", "the search could add or remove atoms at the chemical potentials given, as if from a reservoir, and the interface energy includes what that gained; had the two crystals been their only source, with pure elements left over or the alloy's proportions shifted, the same cells would give −2.14 J/m², or less if those elements reacted in turn", "along (001) this ordered alloy is a stack of pure planes, and the search tried only three of each face's four endings, so which parent compound's layer meets the contact, and a surplus of up to a plane, may come from that limit or from only a slight preference"]}, "run_times": ["structure search with the learned potential PET-MAD (149 atoms): 479 s on 16 vCPUs (Intel Xeon).", "r²SCAN relaxation in our DFT code (149 atoms): 1,773 s on 60 vCPUs (AMD EPYC).", "r²SCAN single point in our DFT code (149 atoms): 1,502 s on 60 vCPUs (AMD EPYC)."]}